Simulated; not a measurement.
{"formula": "Ni2CoSb", "space_group": "P4/mmm", "property": "magnetic ground state among collinear orders", "method": {"name": "r²SCAN", "program": "dft", "known_error": "On metals of V to Ni other than oxides and halides in our tests, it told rightly whether a magnet has a net moment or is an antiferromagnet in 82 of 96, made strong magnets' net moments 14% too large on average, and gave moments to 13 of 22 that have no magnetic order. Its competing phases and elements may have used any of our builds. Put on one zero, their energies agreed within 0.13 meV per atom in nine of ten, but about one magnetic run in fifty ended in another state."}, "notes": ["The moments are spins alone, and a site's is that within a sphere whose radius is about 0.4 of its atom's shortest bond.", "The values with spin–orbit coupling rest on a further run, with no atom moved and the spins started along c. All the others leave it out.", "The polarisation is averaged over about 0.1 eV.", "Moments that are too large can reverse the polarisation's sign, as they do in iron.", "r²SCAN puts the magnetic metals Cr, Fe and Co too low in energy beside many of their compounds, so one that has been made can seem unstable, most of all where that element is among its competing phases.", "In our tests r²SCAN made most magnetic metals' net moments too large, a few by over half. A weak moment can be several times too large, and even a large one may not be real."], "caution": "Some of these results are doubtful; see the notes after them.", "values": {"magnetic_order": "ferromagnetic", "kind_of_order_is_decided_in_this_method": true, "net_moment_μB_per_formula_unit": 1.95, "magnetisation_T": 0.45, "site_moments_μB": {"Ni": 0.42, "Co": 1.34}, "spin_polarisation_at_fermi_level_percent": 56, "with_spin_orbit": {"sizes_of_spin_moments_μB": {"Ni": 0.41, "Co": 1.33}, "net_spin_moment_μB_per_formula_unit": 1.94}, "without_it_on_the_same_k_points": {"sizes_of_spin_moments_μB": {"Ni": 0.41, "Co": 1.33}, "net_spin_moment_μB_per_formula_unit": 1.94}, "list_of_orders": [{"order": "parallel spins", "energy_meV_per_magnetic_atom": 0}, {"order": "spins opposed in all of the Co–Co pairs at 3.67 Å and all at 3.77 Å", "energy_meV_per_magnetic_atom": 18.5}, {"order": "spins opposed in half of the Co–Co pairs at 3.67 Å and none at 3.77 Å", "energy_meV_per_magnetic_atom": 40}, {"order": "spins opposed in 1/4 of the Co–Co pairs at 3.67 Å and none at 3.77 Å", "energy_meV_per_magnetic_atom": 44}]}, "structure": {"cell": {"a": 3.673, "c": 3.768}, "sites": [["Ni", "2e", 0, 0.5, 0.5], ["Co", "1a", 0, 0, 0], ["Sb", "1c", 0.5, 0.5, 0]], "relaxed_in": "r²SCAN", "starting_structure": "a calculated one from the Alexandria database"}, "ground_state": {"method": "r²SCAN", "program": "dft", "energy_above_hull_meV_per_atom": 148}, "notes_on_the_results": {"notes": ["By their coarse meshes of k-points, the list's energies can be several meV off.", "This is the lowest state found from nine collinear starts. The list's distances and energies, per Co, are from rougher runs with fewer k-points, on the structure relaxed from parallel spins. With the two compared states relaxed and with the full k-points, the best other state lies 17.9 meV per Co higher. The list leaves out further states, from +73 up."]}}